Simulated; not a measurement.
{"formula": "PtZn8Ga2", "space_group": "C2/m", "property": "relaxed structure and formation energy", "method": {"name": "r²SCAN", "program": "dft", "known_error": "On alloys and other crystals with few anions or none in our tests, it missed measured formation enthalpies by 0.05 eV per atom and volumes by 1.5% on average. Its competing phases and elements may have used any of our builds. Put on one zero, their energies agreed within 0.13 meV per atom in nine of ten, but about one magnetic run in fifty ended in another state."}, "notes": ["A learned potential took the relaxation's first steps, and DFT finished it. No distortion of lower symmetry was looked for, except any that an order of spins or orbitals brings, so the crystal may be unstable against one.", "The values with spin–orbit coupling rest on a further run, with no atom moved. All the others leave it out.", "The hull is built from a list of measured and predicted phases of these elements, in the same method. Most of those were relaxed by a learned potential and then loosely by DFT, which in a few left the potential's cell as it was.", "In our tests the cohesive energies of 22 transition metals missed by 0.4 eV per atom on average, and a compound carries its elements' errors in proportion.", "The states at the Fermi level are averaged over about 0.1 eV.", "A label such as Zn1 counts that element's sites, in the structure's order.", "The formation energy is relative to fcc Pt, hcp Zn and α-Ga.", "Our list of phases has no other structure of this formula, so none was compared."], "structure": {"cell": {"a": 17.2, "b": 4.404, "c": 4.764, "beta": 105.5}, "sites": [["Pt", "2a", 0, 0, 0], ["Zn", "4i", 0.0806, 0, 0.6066], ["Zn", "4i", 0.1532, 0, 0.1786], ["Zn", "4i", 0.2487, 0, 0.8414], ["Zn", "4i", 0.4725, 0, 0.7259], ["Ga", "4i", 0.3219, 0, 0.4286]], "relaxed_in": "r²SCAN", "before_relaxation": {"source": "a calculated one from the Alexandria database", "space_group": "C2/m", "cell": {"a": 17.267, "b": 4.421, "c": 4.95, "beta": 105.4}, "sites": [["Pt", "2a", 0, 0, 0], ["Zn", "4i", 0.0811, 0, 0.612], ["Zn", "4i", 0.1533, 0, 0.1758], ["Zn", "4i", 0.2496, 0, 0.8427], ["Zn", "4i", 0.4797, 0, 0.7296], ["Ga", "4i", 0.3231, 0, 0.4411]]}}, "values": {"formation_energy_eV_per_atom": -0.103, "energy_above_hull_meV_per_atom": 77, "cohesive_energy_eV_per_atom": 2.21, "band_gap_eV": 0.0, "states_at_fermi_level_per_eV_per_atom": 0.24, "unenhanced_sommerfeld_coefficient_mJ_per_K2_per_mol_of_atoms": 0.56, "density_g_per_cm3": 8.19, "volume_Å3_per_atom": 15.81, "magnetic_order": "none", "formation_energy_with_spin_orbit_eV_per_atom": -0.099, "band_gap_with_spin_orbit_eV": 0.0, "states_at_fermi_level_with_spin_orbit_per_eV_per_atom": 0.24, "dimensions_of_bonding": 3, "is_polar": false, "nearest_neighbours_Å": {"Zn–Zn": 2.53, "Pt–Zn": 2.54, "Zn–Ga": 2.6}, "neighbours": {"Pt": "10 Zn (6 at 2.54, 2 at 2.61 and 2 at 2.85 Å)", "Zn1": "2 Pt at 2.61 and 2.85 Å, 8 Zn at 2.66 to 3.03 Å and 2 Ga at 2.80 Å", "Zn2": "1 Pt at 2.54 Å, 8 Zn (5 at 2.59 to 2.79 and 3 at 3.15 to 3.20 Å) and 3 Ga (1 at 2.83 and 2 at 2.85 Å)", "Zn3": "7 Zn (6 at 2.59 to 2.81 and 1 at 3.15 Å) and 4 Ga (1 at 2.60, 2 at 2.67 and 1 at 2.74 Å)", "Zn4": "8 Zn at 2.53 to 3.20 Å, 2 Pt at 2.54 Å and 1 Ga at 2.60 Å", "Ga": "10 Zn at 2.60 to 2.85 Å"}, "shortest_distances_of_other_pairs_Å": {"Ga–Ga": 3.51}, "lowest_mixture_of_other_formulas": [{"formula": "Pt2Zn11", "space_group": "I-43m", "share_of_atoms": 0.591, "formation_energy_eV_per_atom": -0.306, "structure_is_by_analogy": true}, {"formula": "Zn", "share_of_atoms": 0.227}, {"formula": "Ga", "share_of_atoms": 0.182}], "energy_above_that_mixture_meV_per_atom": 77}, "notes_on_the_results": {"notes": ["No lower state came from starting with parallel spins."]}, "run_times": {"relaxation_and_ground_state": ["The learned potential PET-MAD, first guess at the structure, which DFT may not use (11 atoms): 8 s on 4 vCPUs (AMD EPYC).", "r²SCAN single point, 2 runs (11 atoms): 16 s (64 k-points, spin-polarised) and 17 s (216 k-points, light settings) on 4 vCPUs (Intel Xeon).", "r²SCAN single point, 3 runs (11 atoms): from 8 s (216 k-points, spin-polarised, light settings) to 11 s (512 k-points) on 16 vCPUs (Intel Xeon), summing to 29 s.", "r²SCAN relaxation, 2 runs (11 atoms): 15 s (243 k-points, 7 steps) and 30 s (512 k-points, 4 steps) on 16 vCPUs (Intel Xeon).", "r²SCAN single point with band energies (11 atoms, 243 k-points, bands at 341 k-points): 11 s on 16 vCPUs (Intel Xeon).", "r²SCAN single point with density of states (11 atoms, 120 k-points, 960-point k-mesh for the density of states): 22 s on 16 vCPUs (Intel Xeon).", "r²SCAN+SOC single point with density of states (11 atoms, 120 k-points, 960-point k-mesh for the density of states): 64 s on 16 vCPUs (Intel Xeon).", "Together these used 48 vCPU-minutes."]}}